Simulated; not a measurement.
{"formula": "ScTaO4", "space_group": "Pnc2", "property": "band gap", "method": {"name": "HSE06, without phonons or spin–orbit coupling, but for the values that name the coupling", "program": "dft"}, "notes": ["The change that spin–orbit coupling makes to the gap is from HSE06 made self-consistent with it."], "values": {"band_gap_eV": 5.27, "gap_type": "direct", "valence_top_at": "Γ", "conduction_bottom_at": "Γ", "least_direct_gap_eV": 5.27, "band_gap_with_spin_orbit_eV": 5.26, "least_direct_gap_with_spin_orbit_eV": 5.26}, "structure": {"cell": {"a": 5.141, "b": 4.781, "c": 5.686}, "sites": [["Sc", "2a", 0, 0, 0], ["Ta", "2b", 0.5, 0, 0.354], ["O", "4c", 0.1862, 0.212, 0.2857], ["O", "4c", 0.342, 0.738, 0.5638]], "relaxed_in": "r²SCAN", "starting_structure": "a calculated one from the Alexandria database"}, "ground_state": {"method": "r²SCAN", "program": "dft", "energy_above_hull_meV_per_atom": 17, "band_gap_eV": 4.15, "band_gap_with_spin_orbit_eV": 4.13, "magnetic_order": "none"}, "notes_on_the_results": {"notes": ["The remaining notes are on the crystal's structure and ground state.", "The crystal lies 17 meV per atom above another structure of this formula, one from the Materials Project in space group P2/c."], "on_the_method": {"known_error": "In our tests on 35 oxides of early transition metals to which it gave over 4 eV, HSE06's gap was always wider than the measured one, mostly an edge of absorption, by 1.0 eV on average."}}, "run_times": {"this_property": ["HSE06 single point with band energies (12 atoms, 36 k-points, bands at 1 k-point): 12 s on 16 vCPUs (AMD EPYC).", "HSE06 single point (12 atoms, 36 k-points): 8 s on 16 vCPUs (AMD EPYC).", "HSE06+SOC single point (12 atoms, 36 k-points): 45 s on 16 vCPUs (AMD EPYC).", "Together these used 17 vCPU-minutes."]}}